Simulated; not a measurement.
{"formula": "AuGaO2", "space_group": "R-3m", "property": "Seebeck coefficient against doping and temperature", "of": {"carriers": "holes"}, "method": {"name": "Boltzmann equation at a constant relaxation time, on r²SCAN's bands with spin–orbit coupling", "program": "The DFT code and BoltzTraP2 26.3.1", "known_error": "In our tests on 18 doped crystals with gaps under 1 eV in r²SCAN, it missed 76 measured coefficients by 24 μV/K in the median, and nine in ten by under 100."}, "notes": ["BoltzTraP2 interpolated the bands from 584 k-points that symmetry leaves distinct, and misses further points near the edges by about 1 meV.", "Each mass is that of one parabolic band with as many holes and the same conductivity or Seebeck coefficient. Those are of the holes alone, and count the undoped crystal's own among them.", "The values without an axis are for grains of all orientations side by side.", "While one sign of carrier conducts, the coefficient depends on how the relaxation time changes with energy, and not on its length. The second set of values has scattering in proportion to the density of states, which in doped crystals missed measurements by more, nearly always falling short, and sometimes had the wrong sign.", "Doping only moves the Fermi level in the static crystal's bands, which is crude at 10²¹ per cm³. Phonon drag and polarons are left out, and whether the crystal can be so doped or so heated isn't calculated."], "caution": "Some of these results are doubtful; see the notes after them.", "structure": {"cell": {"a": 3.003, "c": 18.48}, "sites": [["Au", "3a", 0, 0, 0], ["Ga", "3b", 0, 0, 0.5], ["O", "6c", 0, 0, 0.1132]], "relaxed_in": "r²SCAN", "starting_structure": "a calculated one from the Open Quantum Materials Database"}, "values": {"net_doping_per_cm3": [1e+18, 1e+19, 1e+20, 1e+21], "seebeck_coefficient_microvolt_per_K": {"300 K": [365, 373, 192, 69], "600 K": [80, 192, 282, 134], "900 K": [49, 78, 247, 181]}, "seebeck_coefficient_with_scattering_by_density_of_states_microvolt_per_K": {"300 K": [-121, 283, 132, 14], "600 K": [-181, -160, 126, 53], "900 K": [-147, -148, -93, 88]}, "seebeck_coefficient_by_axis_microvolt_per_K": {"a": {"300 K": [433, 374, 192, 70], "600 K": [183, 274, 287, 136], "900 K": [146, 174, 289, 184]}, "c": {"300 K": [40, 360, 190, 63], "600 K": [-160, -87, 237, 117], "900 K": [-152, -143, 22, 148]}}, "conductivity_over_relaxation_time_1e18_per_ohm_m_s": {"300 K": [0.1, 0.65, 6.2, 48], "600 K": [1.2, 1.3, 5.2, 41], "900 K": [3.8, 3.8, 5.5, 36]}, "conductivity_over_relaxation_time_by_axis_1e18_per_ohm_m_s": {"a": {"300 K": [0.12, 0.86, 8.3, 64], "600 K": [1.3, 1.5, 6.9, 56], "900 K": [3.8, 3.9, 7.0, 49]}, "c": {"300 K": [0.052, 0.21, 2.0, 15], "600 K": [1.1, 0.9, 1.7, 12], "900 K": [3.7, 3.4, 2.6, 10]}}, "undoped_seebeck_coefficient_microvolt_per_K": {"300 K": 92, "600 K": 66, "900 K": 46}, "undoped_seebeck_coefficient_with_scattering_by_density_of_states_microvolt_per_K": {"300 K": -286, "600 K": -182, "900 K": -147}, "undoped_seebeck_coefficient_by_axis_microvolt_per_K": {"a": {"300 K": 227, "600 K": 170, "900 K": 143}, "c": {"300 K": -238, "600 K": -166, "900 K": -153}}, "undoped_conductivity_over_relaxation_time_1e18_per_ohm_m_s": {"300 K": 0.076, "600 K": 1.2, "900 K": 3.8}, "undoped_conductivity_over_relaxation_time_by_axis_1e18_per_ohm_m_s": {"a": {"300 K": 0.081, "600 K": 1.2, "900 K": 3.8}, "c": {"300 K": 0.066, "600 K": 1.1, "900 K": 3.7}}, "undoped_carriers_of_each_sign_per_cm3": {"300 K": 5.8e+17, "600 K": 1e+19, "900 K": 3.7e+19}, "fermi_level_below_the_valence_band_top_eV": {"300 K": [-0.1, -0.05, 0.02, 0.15], "600 K": [-0.16, -0.13, -0.04, 0.13], "900 K": [-0.2, -0.19, -0.11, 0.08]}, "conductivity_mass_in_electron_masses": {"300 K": [0.44, 0.44, 0.46, 0.59], "600 K": [0.54, 0.54, 0.56, 0.68], "900 K": [0.68, 0.68, 0.69, 0.79]}, "seebeck_mass_in_electron_masses": {"300 K": [1.9, 1.9, 1.9, 2.4], "600 K": [2.2, 2.2, 2.2, 2.6], "900 K": [2.5, 2.5, 2.5, 2.7]}, "highest_power_factor_over_relaxation_time_1e10_W_per_m_K2_s": {"300 K": 25, "600 K": 74, "900 K": 120}, "doping_at_that_power_factor_per_cm3": {"300 K": 3e+20, "600 K": 1e+21, "900 K": 1e+21}, "seebeck_coefficient_at_that_power_factor_microvolt_per_K": {"300 K": 128, "600 K": 134, "900 K": 181}, "gap_of_these_bands_eV": 0.19}, "ground_state": {"method": "r²SCAN", "program": "dft", "energy_above_hull_meV_per_atom": 3, "magnetic_order": "none"}, "notes_on_the_results": {"notes": ["The undoped crystal's own electrons and holes change the coefficient by 10 μV/K or more up to 10¹⁸ per cm³ at 300 K, up to 10²⁰ at 600 K and up to 10²⁰ at 900 K, and the second set's often at heavier doping and lower temperature too. Those values hang on the gap, and on giving electrons and holes the same relaxation time. r²SCAN usually makes a gap too narrow. HSE06 gives these bands a gap of 0.94 eV.", "The bands have a gap of 0.19 eV, against a gap of 0.24 eV without spin–orbit coupling.", "Within 0.3 eV of their top, the valence bands have maxima at the zone-boundary point k = (0, 0.5, 1) (3 valleys). Here k is in the reciprocal axes of the conventional cell. Valleys with a barrier of under 15 meV between them count as one.", "The undoped values hang on the gap, and the coefficient above all on the assumption that electrons and holes have the same relaxation time. At 300, 600 and 900 K the two sets disagree even in its sign, so the bands alone don't settle it.", "The highest power factor is sought among the dopings of 10¹⁷ to 10²¹ per cm³ that give the coefficient the carriers' own sign, and leave the Fermi level within 0.5 eV of the gap. At 600 and 900 K it is still rising at one of those limits.", "The remaining notes are on the crystal's structure and ground state.", "In r²SCAN, a gap as narrow as this crystal's is often half the real one, or less."]}, "run_times": {"this_property": ["r²SCAN+SOC single point with band energies, 2 runs (4 atoms, 400 k-points): 12 s (bands at 86 k-points) and 19 s (bands at 88 k-points) on 4 vCPUs.", "r²SCAN+SOC single point with band energies, 2 runs (4 atoms, 400 k-points): 7 s (bands at 195 k-points) and 7 s (bands at 255 k-points) on 16 vCPUs (AMD EPYC).", "BoltzTraP2, band interpolation and Boltzmann transport (4 atoms, 2 bands, 584 irreducible k-points): 45 s on 4 vCPUs (AMD EPYC).", "BoltzTraP2, band interpolation and search for valleys (4 atoms, 2 bands, 584 irreducible k-points): 45 s on 4 vCPUs (AMD EPYC).", "Together these used 12 vCPU-minutes."]}}